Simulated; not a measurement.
{"formula": "BaPtO3", "space_group": "P6_3cm", "property": "relaxed structure and formation energy", "method": {"name": "r²SCAN", "program": "our DFT code", "known_error": "On oxides and halides in our tests, it missed measured formation enthalpies by 0.07 eV per atom and volumes by 1% on average. Its competing phases and elements may have used any of our builds. Put on one zero, their energies agreed within 0.13 meV per atom in nine of ten, but about one magnetic run in fifty ended in another state."}, "notes": ["A learned potential took the relaxation's first steps, and DFT finished it. No distortion of lower symmetry was looked for, except any that an order of spins or orbitals brings, so the crystal may be unstable against one.", "The values with spin–orbit coupling rest on a further run, with no atom moved. All the others leave it out. In our tests on six compounds, our DFT code and VASP differed by 0.01 eV per atom on average in the coupling's effect on the formation energy.", "The hull is built from a list of measured and predicted phases of these elements, in the same method. Most of those were relaxed by a learned potential and then loosely by DFT, which in a few left the potential's cell as it was.", "In our tests the cohesive energies of 22 transition metals missed by 0.4 eV per atom on average, and a compound carries its elements' errors in proportion.", "A label such as Pt1 counts that element's sites, in the structure's order.", "The formation energy is relative to bcc Ba, fcc Pt and O₂ molecules.", "In our tests on compounds of Rh, Ir, Pd, Pt or Au with oxygen or a halogen, the gap in r²SCAN was typically 30 to 50% narrower than HSE06's, which may itself be too wide.", "With spin–orbit coupling a gap in r²SCAN is usually too narrow, so it needn't be nearer the real one than the gap without."], "caution": "Some of these results are doubtful; see the notes after them.", "values": {"formation_energy_eV_per_atom": -1.738, "energy_above_hull_meV_per_atom": 0, "cohesive_energy_eV_per_atom": 4.99, "band_gap_eV": 2.35, "gap_is_direct": false, "least_direct_gap_eV": 2.39, "density_g_per_cm3": 8.15, "volume_Å3_per_atom": 15.49, "magnetic_order": "none", "formation_energy_with_spin_orbit_eV_per_atom": -1.752, "band_gap_with_spin_orbit_eV": 2.19, "least_direct_gap_with_spin_orbit_eV": 2.22, "dimensions_of_bonding": 3, "is_polar": true, "nearest_neighbours_Å": {"Pt–O": 2.03, "Ba–O": 2.74}, "neighbours": {"Ba": "9 O at 2.74 to 2.93 Å", "Pt1": "6 O (3 at 2.03 and 3 at 2.04 Å) [PtO₆ octahedron, angles 78 to 102°]", "Pt2": "6 O (3 at 2.03 and 3 at 2.04 Å) [PtO₆ octahedron, angles 78 to 102°]", "O1": "2 Pt at 2.03 and 2.04 Å (87° apart) and 3 Ba (1 at 2.74 and 2 at 2.93 Å)", "O2": "2 Pt at 2.03 and 2.04 Å (87° apart) and 3 Ba (1 at 2.76 and 2 at 2.91 Å)"}, "shortest_distances_of_other_pairs_Å": {"Pt–Pt": 2.79, "Ba–Pt": 3.34}, "lowest_mixture_of_other_formulas": [{"formula": "Ba2Pt3O8", "space_group": "C2/m", "share_of_atoms": 0.565, "formation_energy_eV_per_atom": -1.445, "structure_is_from": "Alexandria"}, {"formula": "Ba4Pt3O9", "space_group": "P1", "share_of_atoms": 0.278, "formation_energy_eV_per_atom": -1.93, "structure_is_from": "the Materials Project"}, {"formula": "Ba5Pt2O9(O2)", "space_group": "C2/c", "share_of_atoms": 0.157, "formation_energy_eV_per_atom": -1.984, "structure_is_by_analogy": true}], "energy_above_that_mixture_meV_per_atom": -73}, "structure": {"cell": {"a": 9.802, "c": 5.587}, "sites": [["Ba", "6c", 0.3342, 0, 0], ["Pt", "2a", 0, 0, 0.1217], ["Pt", "4b", "1/3", "2/3", 0.3719], ["O", "6c", 0.1513, 0, 0.3702], ["O", "12d", 0.1827, 0.5154, 0.6234]], "relaxed_in": "r²SCAN", "before_relaxation": {"source": "a guess, made by putting other elements into another crystal's structure, and relaxing or resizing it with learned potentials", "space_group": "P6_3cm", "cell": {"a": 9.847, "c": 5.556}, "sites": [["Ba", "6c", 0.3338, 0, 0], ["Pt", "2a", 0, 0, 0.127], ["Pt", "4b", "1/3", "2/3", 0.3661], ["O", "6c", 0.1517, 0, 0.3756], ["O", "12d", 0.1824, 0.5151, 0.6178]]}}, "notes_on_the_results": {"notes": ["Through its 9 O, Ba shares faces with 3 Pt, edges with 6 Ba and 3 Pt, and corners with 6 Ba and 3 Pt. Through its 6 O, each Pt shares faces with 3 Ba and 2 Pt, edges with 3 Ba, and corners with 3 Ba.", "Another structure of this formula, one from Alexandria in space group P6_3mc, lies 23 meV per atom above the crystal.", "The relaxed crystal is itself among the listed phases, one built by analogy with a form of BaMnO₃.", "No moments survive from a start with parallel spins.", "The band gap is indirect, from M to L. The least direct gap lies at M.", "Its band edges weren't searched for again with spin–orbit coupling, so its gap with that may be too wide."]}, "run_times": {"relaxation_and_ground_state": ["The learned potential PET-MAD, first guess at the structure, which DFT may not use (30 atoms): 9 s on 4 vCPUs (AMD EPYC).", "Our DFT code, r²SCAN single point, 3 runs (30 atoms): from 16 s (16 k-points) to 43 s (112 k-points) on 4 vCPUs (AMD EPYC), summing to 1.7 min.", "Our DFT code, r²SCAN relaxation (30 atoms, 36 k-points, 5 steps): 17 s on 16 vCPUs (AMD EPYC).", "Our DFT code, r²SCAN single point with band energies, 2 runs (30 atoms, 36 k-points): 31 s (bands at 46 k-points) and 32 s (bands at 39 k-points) on 16 vCPUs (AMD EPYC).", "Our DFT code, r²SCAN+SOC single point with band energies (30 atoms, 16 k-points, bands at 9 k-points): 27 s on 16 vCPUs (AMD EPYC).", "Together these used 36 vCPU-minutes."]}}